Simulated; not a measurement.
{"formula": "YBr3", "space_group": "R-3", "property": "effective masses", "method": {"name": "r²SCAN+rVV10 without spin–orbit coupling or phonons, as the bare bands' conductivity masses, averaged over each edge's carriers at 300 K", "program": "The DFT code and BoltzTraP2 26.3.1", "known_error": "In our tests against HSE06 with spin–orbit coupling, r²SCAN's mean masses were 8% off for the electrons of 12 semiconductors and 13% off for the holes of nine, which were mostly too light."}, "notes": ["A carrier's mass is the harmonic mean over directions.", "The distance to the next band is the least at one k-point, among the states within 0.1 eV of the edge.", "Coordinates of k are in the reciprocal axes of the conventional cell.", "The remaining notes are on the crystal's structure and ground state.", "The gap of a halide in r²SCAN+rVV10 is typically 25 to 35% too narrow, by our tests."], "structure": {"cell": {"a": 7.064, "c": 18.998}, "sites": [["Y", "6c", 0, 0, 0.1663], ["Br", "18f", 0.0009, 0.3501, 0.4163]], "relaxed_in": "r²SCAN+rVV10", "starting_structure": "a calculated one from the Materials Cloud three-dimensional crystals database, as copied in the data set Massive Atomic Diversity"}, "values": {"electron_mass_mₑ": 2.0, "electron_masses_by_direction_mₑ": {"in the ab plane": 1.4, "along c": 27}, "electron_density_of_states_mass_mₑ": 7.9, "effective_density_of_conduction_states_at_300_K_per_cm3": 5.6e+20, "conduction_bottom_at": "zone-boundary point k = (0, 0.5, 1)", "distance_to_the_next_conduction_band_eV": 0.0, "hole_mass_mₑ": 1.5, "hole_masses_by_direction_mₑ": {"in the ab plane": 3.6, "along c": 0.67}, "hole_density_of_states_mass_mₑ": 2.2, "effective_density_of_valence_states_at_300_K_per_cm3": 8.3e+19, "valence_top_at": "Γ", "distance_to_the_next_valence_band_eV": 0.11}, "ground_state": {"method": "r²SCAN+rVV10", "program": "dft", "energy_above_hull_meV_per_atom": 0, "magnetic_order": "none"}, "run_times": {"this_property": ["r²SCAN+rVV10 single point with band energies, 2 runs (8 atoms, 50 k-points): 4 s (bands at 1 k-point) and 9 s (bands at 40 k-points) on 4 vCPUs (AMD EPYC).", "r²SCAN+rVV10 single point with band energies, 4 runs (8 atoms, 50 k-points): from 9 s to 11 s (both of those: bands at 320 k-points) on 16 vCPUs (AMD EPYC), summing to 42 s.", "BoltzTraP2, band interpolation and Boltzmann transport (8 atoms, 8 bands, 538 irreducible k-points): 7 s on 4 vCPUs (Intel Xeon).", "Together these used 13 vCPU-minutes."]}}